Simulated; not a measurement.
{"formula": "C8H7I2NS2", "space_group": "Pna2_1", "property": "relaxed structure and formation energy", "method": {"name": "r²SCAN+rVV10", "program": "dft", "known_error": "On molecular and organic crystals with hydrogen in our tests, none with a Hubbard U, it put 14 formation energies 0.1 eV per atom below their measured enthalpies, and made volumes 5% too small, on average. Its competing phases and elements may have used any of our builds. Put on one zero, their energies agreed within 0.13 meV per atom in nine of ten, but about one magnetic run in fifty ended in another state."}, "notes": ["DFT took every step of the relaxation. No distortion of lower symmetry was looked for, except any that an order of spins or orbitals brings, so the crystal may be unstable against one.", "The values with spin–orbit coupling rest on a further run, with no atom moved. All the others leave it out.", "The hull is built from a list of measured and predicted phases of these elements, in the same method. Most of those were relaxed by a learned potential and then loosely by DFT, which in a few left the potential's cell as it was.", "The formation energy leaves out zero-point energy, which matters with so much hydrogen.", "The cohesive energy is relative to free atoms, and not to free molecules.", "An organic compound can lie far above the hull and still keep, since its bonds change only over high barriers.", "The groups are judged by their atoms' distances, and leave out bonds to metals.", "A label such as C1 counts that element's sites, in the structure's order.", "The formation energy is relative to graphite, H₂ molecules, N₂ molecules, orthorhombic S₈ and solid I₂.", "Our list of phases has no other structure of this formula, so none was compared."], "caution": "Some of these results are doubtful; see the notes after them.", "values": {"formation_energy_eV_per_atom": -0.018, "energy_above_hull_meV_per_atom": 183, "cohesive_energy_eV_per_atom": 4.61, "band_gap_eV": 1.85, "gap_is_direct": true, "least_direct_gap_eV": 1.85, "density_g_per_cm3": 2.49, "volume_Å3_per_atom": 14.52, "magnetic_order": "none", "formation_energy_with_spin_orbit_eV_per_atom": -0.017, "band_gap_with_spin_orbit_eV": 1.76, "least_direct_gap_with_spin_orbit_eV": 1.76, "covalent_groups_of_non_metals_per_formula_unit": {"C8H7NS2": 1, "I2": 1}, "dimensions_of_bonding": 0, "is_polar": true, "nearest_neighbours_Å": {"C–H": 1.08, "C–N": 1.35, "C–C": 1.39, "C–S": 1.69, "S–I": 2.75, "I–I": 2.84}, "neighbours": {"C1, C2, C5 and C7": "1 H at 1.08 Å and 2 C at 1.39 to 1.40 Å (C–C–C 118 to 121°)", "C3": "3 H (1 at 1.08 and 2 at 1.09 Å) and 1 N at 1.45 Å", "C4": "2 C at 1.39 and 1.40 Å (121° apart) and 1 S at 1.74 Å", "C6": "2 C at 1.39 and 1.40 Å and 1 N at 1.39 Å", "C8": "1 N at 1.35 Å and 2 S at 1.69 and 1.73 Å", "H1, H2, H3, H4, H5, H6 and H7": "1 C at 1.08 to 1.09 Å", "N": "3 C (1 at 1.35, 1 at 1.39 and 1 at 1.45 Å)", "S1": "2 C at 1.73 and 1.74 Å (91° apart)", "S2": "1 C at 1.69 Å and 1 I at 2.75 Å (C–S–I 103°)", "I1": "1 I at 2.84 Å", "I2": "1 S at 2.75 Å and 1 I at 2.84 Å (S–I–I 178°)"}, "lowest_mixture_of_other_formulas": [{"formula": "C", "share_of_atoms": 0.362}, {"formula": "NH4I3", "space_group": "Pnma", "share_of_atoms": 0.2, "formation_energy_eV_per_atom": -0.387, "structure_is_from": "the Materials Project"}, {"formula": "CH4", "space_group": "I-43m", "share_of_atoms": 0.188, "formation_energy_eV_per_atom": -0.258, "structure_is_from": "the Materials Project"}, {"formula": "NH4I", "space_group": "P4/nmm", "share_of_atoms": 0.15, "formation_energy_eV_per_atom": -0.499, "structure_is_from": "the Materials Project"}, {"formula": "S", "share_of_atoms": 0.1}], "energy_above_that_mixture_meV_per_atom": 183}, "structure": {"cell": {"a": 12.628, "b": 21.829, "c": 4.214}, "sites": [["C", "4a", 0.0204, 0.132, 0], ["C", "4a", 0.0268, 0.0777, 0.171], ["C", "4a", 0.0947, 0.6431, 0.3256], ["C", "4a", 0.1139, 0.1577, 0.8879], ["C", "4a", 0.1246, 0.0498, 0.2277], ["C", "4a", 0.2118, 0.1294, 0.9428], ["C", "4a", 0.218, 0.0751, 0.1148], ["C", "4a", 0.2335, 0.7146, 0.1639], ["H", "4a", 0.045, 0.9425, 0.7651], ["H", "4a", 0.0553, 0.8463, 0.4547], ["H", "4a", 0.0492, 0.6759, 0.4657], ["H", "4a", 0.0611, 0.6406, 0.0872], ["H", "4a", 0.0903, 0.5981, 0.4335], ["H", "4a", 0.1287, 0.0076, 0.3633], ["H", "4a", 0.2073, 0.5523, 0.6598], ["N", "4a", 0.2049, 0.6622, 0.3095], ["S", "4a", 0.1309, 0.2257, 0.6787], ["S", "4a", 0.1451, 0.7618, 0.9892], ["I", "4a", 0.1076, 0.4622, 0.1302], ["I", "4a", 0.2322, 0.3608, 0.3246]], "relaxed_in": "r²SCAN+rVV10", "before_relaxation": {"source": "a measured one from the Crystallography Open Database", "space_group": "Pna2_1", "cell": {"a": 12.515, "b": 22.536, "c": 4.299}, "sites": [["C", "4a", 0.0197, 0.1318, 0], ["C", "4a", 0.0286, 0.0802, 0.162], ["C", "4a", 0.0914, 0.6455, 0.327], ["C", "4a", 0.1113, 0.1581, 0.886], ["C", "4a", 0.1272, 0.0536, 0.217], ["C", "4a", 0.2106, 0.1315, 0.934], ["C", "4a", 0.2202, 0.08, 0.104], ["C", "4a", 0.2345, 0.7137, 0.168], ["H", "4a", 0.033, 0.9379, 0.7375], ["H", "4a", 0.0472, 0.8515, 0.4647], ["H", "4a", 0.0511, 0.6754, 0.435], ["H", "4a", 0.0633, 0.6406, 0.1212], ["H", "4a", 0.0862, 0.6086, 0.4381], ["H", "4a", 0.1313, 0.0186, 0.3312], ["H", "4a", 0.2131, 0.5632, 0.6411], ["N", "4a", 0.2033, 0.6634, 0.309], ["S", "4a", 0.1298, 0.2235, 0.6814], ["S", "4a", 0.1488, 0.7609, 0.9873], ["I", "4a", 0.1075, 0.459, 0.1517], ["I", "4a", 0.2248, 0.3593, 0.3301]]}}, "measured": ["Measured at an unlisted temperature: a = 12.515 Å, b = 22.536 Å and c = 4.299 Å (Inorganic Chemistry, 2005; COD 4309910). The relaxed volume is 4.2% smaller. In the measured cell, the relaxed fractional coordinates put every atom but H within 0.13 Å of its measured place, and every H within 0.29 Å. A measured place of H is often rough, above all where it was found with X-rays, which hardly see H and put it too near the atom that it is bonded to."], "notes_on_the_results": {"notes": ["The strongest bonds, judged by their lengths, form separate C₈H₇NS₂I₂ groups, and the shortest contact between those is H–H at 2.45 Å. Between atoms other than H it is S–S at 3.59 Å.", "Started from a learned potential's guess instead, DFT ends with 24 of the 80 atoms over 0.15 Å from the places that are given, by up to 0.97 Å for H, in a cell that is strained by up to 3%. That is 12 meV lower for all 80 atoms together.", "No moments survive from a start with parallel spins.", "The band gap is direct, at Γ.", "In our tests on crystals of molecules, so narrow a gap in r²SCAN+rVV10 was typically 25 to 40% narrower than HSE06's, which may itself be too narrow."]}, "run_times": {"relaxation_and_ground_state": ["The learned potential PET-MAD, first guess at the structure, which DFT may not use (80 atoms): 49 s on 4 vCPUs (AMD EPYC).", "r²SCAN+rVV10 single point, 3 runs (80 atoms): from 18 s (10 k-points, spin-polarised) to 44 s (8 k-points, spin-polarised) on 16 vCPUs, summing to 81 s.", "r²SCAN+rVV10 relaxation, 6 runs (80 atoms): from 25 s (8 k-points, 11 steps) to 90 s (10 k-points, 10 steps) on 16 vCPUs, summing to 4.4 min.", "r²SCAN+rVV10 single point with band energies, 3 runs (80 atoms, 10 k-points): from 24 s (bands at 6 k-points) to 94 s (bands at 48 k-points) on 16 vCPUs (Intel Xeon), summing to 2.4 min.", "r²SCAN+rVV10+SOC single point with band energies (80 atoms, 8 k-points, bands at 12 k-points): 50 s on 16 vCPUs (AMD EPYC).", "Together these used 2.5 vCPU-hours."]}}